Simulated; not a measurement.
{"formula": "Ca6MgZn", "space_group": "I4/mmm", "property": "optical response and colour of a metal", "method": {"name": "r²SCAN", "program": "dft", "known_error": "In our tests on 21 metals, its reflectance near 633 nm missed the measured one by 4 percentage points in the median, but by 19 to 28 in copper, TiN and AuAl₂, and in an earlier test by 38 in VN."}, "notes": ["The spectrum is that of independent particles, without local fields or spin–orbit coupling. The free electrons' damping isn't calculated, but taken as 0.1 eV. The transitions between bands are smeared by 0.1 eV, and their lifetimes, which would smooth peaks and dips, are left out.", "A reflectance is a flat surface's at normal incidence, and the colour is that of its mirror reflection in daylight. They and ε are means over polarisations. The film is free-standing and has that mean ε, and the sunlight is AM1.5G. The sphere is far smaller than the wavelength, and a value for a range is a mean over photon energy.", "The lowest plasmon is taken as the first energy at which ε₁ rises through zero with an ε₂ under 2, or under 5 if that zero is sharp. The strongest peak of energy loss can lie far higher. Over 8 eV ε₁ often grazes zero, so the plasmon can be many eV wide, and another zero could have counted. Its energy hasn't been tested against measurement."], "structure": {"cell": {"a": 5.455, "c": 19.016}, "sites": [["Ca", "4e", 0, 0, 0.2481], ["Ca", "8g", 0, 0.5, 0.0982], ["Mg", "2a", 0, 0, 0], ["Zn", "2b", 0, 0, 0.5]], "relaxed_in": "r²SCAN", "starting_structure": "a calculated one from the Alexandria database"}, "values": {"unscreened_plasma_energy_of_free_electrons_eV": 4.13, "least_unscreened_plasma_energy_over_polarisations_eV": 4.04, "polarisation_of_plasmon_and_onset": "none, as they are those of the mean ε", "lowest_plasmon_eV": 9.28, "interband_onset_eV": null, "reflectance_percent": {"450 nm": 51, "550 nm": 65, "633 nm": 74, "650 nm": 76}, "permittivity_at_633_nm": {"ε1": -7.7, "ε2": 4.1}, "interband_ε2": {"0.5 eV": 46, "0.75 eV": 24, "1 eV": 21, "1.25 eV": 15, "1.5 eV": 7.8, "2 eV": 4.0, "3 eV": 3.7, "5 eV": 2.6}, "plasmonic_quality_−ε1/ε2_at_633_nm": 1.9, "colour_CIELAB": {"L*": 84, "a*": 2, "b*": 13, "C*": 13}, "sunlight_absorbed_by_an_opaque_piece_percent": 27, "daylight_through_a_10_nm_film_percent": 60, "width_of_hyperbolic_range_eV": 0.0, "absorption_of_a_small_sphere_in_water_um2_per_um3": {"400 to 700 nm": 57, "700 to 1350 nm": 4.8}, "mean_interband_ε2_from_800_to_2500_nm": 20}, "ground_state": {"method": "r²SCAN", "program": "dft", "energy_above_hull_meV_per_atom": 36, "magnetic_order": "none"}, "notes_on_the_results": {"notes": ["The free electrons' plasma energy is 4.13 eV (4.0 across c and 4.3 along c). With the transitions between bands, the lowest plasmon lies at 9.28 eV, where the mean ε₁ rises through zero and ε₂, with the free electrons' part, is 0.27.", "Up to 8 eV, the mean ε₂ of the transitions between bands has a local peak of 3.2 at 5.6 eV. It is already over 1 at 0.3 eV, the lowest energy that is looked at, so no onset is given. A clear window, in which it stays under 1 just above the plasmon, is looked for only where the plasmon lies under 5 eV.", "At 633 nm, depending on the polarisation, it reflects 75% across c and 71% along c, a contrast of 4 points.", "Between 0.5 and 5 eV, a small sphere of it in water absorbs with its most prominent peak at 3.68 eV, where its cross-section for each volume is 105 μm² per μm³ and ε is −2.1 + 2.6i for the polarisation that absorbs most. The sphere's plasmon needs ε₁ near −3.5 and a small ε₂.", "From 4.68 eV to 5.07 eV, ε₁ is negative for one polarisation and positive for another. But to count as hyperbolic it has to be larger in size than ε₂ in both, and no such range is 0.05 eV wide. Within that stretch it comes nearest at 4.88 eV, where ε is −0.32 + 2.5i across c and 0.15 + 2.6i along c."]}, "run_times": {"this_property": ["r²SCAN single point with independent-particle optics (8 atoms, 243 k-points, 148 bands, k·p interpolation between the k-points): 78 s on 4 vCPUs (AMD EPYC)."]}}